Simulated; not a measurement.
{"material": "amorphous SiO₂/largely crystalline HfO₂ with an oxide layer of 50% Gd and 50% Ta", "family": "dipole layers between amorphous silica and largely crystalline hafnia", "design": {"dopant": "Gd", "codopant": "Ta", "share": 50}, "added_cations_1e14_per_cm2": {"Gd": 3.63, "Ta": 3.63}, "method": "Learned potentials made this structure. NEP89 quenched the two films, and PET-MAD relaxed them, and then, with every mass set to 25 u, melted the middle of the stack at 5000 K, held it at 3200 K for 4.5 ps, cooled it to 1400 K in 9 ps and then to 100 K, and relaxed it. r²SCAN in VASP at 420 eV (PAW, Γ point, dipole correction) then relaxed it for up to 12 steps, towards 0.12 eV/Å. Atoms tagged 0 stayed where the potentials put them, and those tagged 2 moved as one body. A threshold shift is the vacuum step of a blank, which is the same stack with a layer of HfO₂, less this stack's. The learned potential is poor for open 4f shells, so it melted Y in place of Gd, and only the DFT relaxation tells the two apart. There Gd is trivalent, with its 4f electrons held in the core, so their levels are left out of the gap. Our DFT code has no PAW file of Eu, Gd or Yb with 4f in the core, so VASP calculated these cells. The undoped ones are our DFT code's.", "check_against_measurements": "This method missed its check: for six elements, differences between mean shifts were 0.32 V off, where 0.25 was allowed and predicting no change gives 0.44. That supports a large change's direction, and not its size. The other quantities are unchecked. Measured with Gd alone, in other stacks: about −0.35 V from a cap of unknown dose, though +0.11 V without the gate's silicon overlayer (Caraveo-Frescas et al., Applied Physics Letters, 2012).", "limits": "There is no silicon channel, gate metal or fixed charge, and the layer was put at the interface by hand. The potentials have no explicit long-range electrostatics. PET-MAD's energies favour large dipoles more than r²SCAN's do, so it probably exaggerates differences between layers. The slab's free faces can set its gap. The melt's height is fixed by an assumed volume for each oxide, which the added thickness mostly repeats.", "note": "This is one small glass. Its step scatters from glass to glass by 0.6 to 1.2 V, depending on the layer, so only the mean of many is a prediction. A state's shares are of its weight inside VASP's PAW spheres, and another division would give other shares.", "zero_of_the_shifts": "The blank only adds HfO₂ to HfO₂, which should shift nothing, yet its vacuum step lies 0.26 ± 0.05 V from that of the stack with no layer, for an unknown cause. So the zero of these shifts is unsure by about that much, and those from the blank were mostly more negative than the measured ones. This layer's mean shift is negative from the blank and positive from the stack with no layer, so the calculation doesn't show which way it moves a threshold.", "threshold_shift_of_all_cells_V": {"mean": -0.164, "standard_error": 0.07, "cells": 128, "mean_from_the_stack_with_no_layer": 0.1}, "r2SCAN": {"vacuum_step_hafnia_less_silica_eV": -0.503, "slab_gap_eV": 3.722, "highest_filled_state_shares": {"O": 0.94, "Si": 0.0, "Hf": 0.06, "Ta": 0.0, "Gd": 0.0}, "lowest_empty_state_shares": {"O": 0.13, "Si": 0.0, "Hf": 0.12, "Ta": 0.72, "Gd": 0.03}, "threshold_shift_V": -1.105, "largest_force_left_eV_per_angstrom": 0.192, "dopants": {"Gd": {"effective_coordination_number": 5.88, "oxygen_bond_angstrom": 2.329, "share_of_its_oxygens_on_Si": 0.16, "share_of_its_oxygens_on_Hf": 0.68}, "Ta": {"effective_coordination_number": 4.98, "oxygen_bond_angstrom": 1.946, "share_of_its_oxygens_on_Si": 0.05, "share_of_its_oxygens_on_Hf": 0.7}}, "Si_O_Si_bridges": 46, "oxygens_on_one_Si": 4, "O_O_bonds": 0}, "structure_from_the_learned_potentials": {"cell_angstrom": [10.5, 10.5, 29.0], "elements": "O O O Si O Si O Si O O O Si Si O Si O Si O O Si O O O Si Si O O O Si Si O Si O Si O Si O Si O Si O O Si O Si O O O O Si O O O O O O O O O O Si O Si O Si O O O O O Si O Hf Hf O Hf O O O O O O Hf O Hf Hf O Hf O Hf O O O O O Hf Hf Hf O O Hf O Hf O O O O Hf Hf O O O Hf O O O Hf O O Hf O O O Hf O O O O O O Hf O Hf O O O Hf O O Hf O O Hf O Ta Ta Ta Ta Gd Gd O O O O O Gd Gd O O O O O O O O O O O", "tags": "111010011010001111101001000000111001010101100100101101010011110010001110222112122122121111221112111212121121212122121122212221212111212212121221111111111111111111111111", "positions_angstrom": [[2.557, 5.639, 9.705], [4.16, 1.503, 11.776], [4.535, 0.147, 9.6], [3.048, 6.274, 8.316], [5.474, 5.581, 9.576], [3.704, 4.766, 5.851], [3.866, 1.414, 7.361], [4.557, 0.08, 11.201], [0.607, 9.559, 12.012], [5.513, 8.206, 5.236], [6.503, 5.177, 11.886], [8.765, 9.824, 6.169], [5.03, 0.634, 8.178], [2.208, 0.648, 5.412], [1.999, 9.144, 11.201], [6.049, 10.078, 11.603], [5.619, 7.06, 8.883], [8.406, 8.632, 11.581], [8.401, 1.662, 9.706], [8.962, 6.721, 6.36], [4.114, 6.476, 11.642], [8.94, 5.704, 7.64], [10.147, 10.12, 5.324], [2.537, 6.155, 11.235], [7.987, 1.631, 8.156], [7.657, 6.452, 5.39], [0.04, 3.918, 8.797], [5.44, 9.821, 7.287], [5.764, 9.775, 5.68], [8.961, 4.293, 8.436], [3.458, 9.516, 11.808], [6.751, 8.614, 11.454], [0.64, 1.453, 8.8], [3.611, 1.467, 5.761], [2.461, 5.691, 5.248], [5.093, 5.259, 11.136], [8.666, 0.412, 7.359], [8.894, 1.99, 11.204], [1.766, 6.825, 7.495], [0.737, 10.358, 8.885], [6.324, 6.992, 7.434], [8.266, 4.59, 9.908], [3.144, 2.776, 11.665], [6.371, 1.542, 8.228], [6.106, 6.777, 5.828], [8.978, 0.565, 11.938], [8.414, 3.063, 7.506], [5.112, 5.533, 5.425], [1.983, 9.9, 9.797], [1.471, 6.856, 5.886], [6.355, 8.001, 9.996], [9.94, 9.753, 9.709], [4.819, 0.511, 5.084], [3.95, 5.957, 14.434], [8.879, 8.308, 6.765], [4.241, 3.945, 11.462], [3.632, 4.993, 7.472], [3.628, 3.132, 5.438], [1.792, 7.578, 11.184], [10.374, 2.627, 11.09], [9.604, 9.719, 11.307], [6.305, 7.802, 12.788], [1.202, 9.896, 5.831], [1.726, 8.403, 5.351], [7.998, 4.634, 11.546], [1.096, 9.805, 7.435], [4.09, 7.516, 8.514], [7.354, 10.024, 5.352], [7.978, 3.048, 11.986], [2.264, 2.824, 10.291], [0.748, 2.782, 9.726], [10.402, 6.494, 5.618], [4.296, 9.317, 23.482], [9.552, 9.312, 23.494], [5.442, 0.564, 23.916], [3.185, 9.478, 19.779], [2.369, 7.655, 20.166], [0.516, 2.312, 22.097], [2.575, 0.942, 15.599], [5.768, 5.816, 22.097], [5.438, 4.067, 23.911], [5.379, 9.74, 15.001], [4.292, 5.814, 23.481], [8.298, 2.312, 21.911], [0.682, 0.338, 17.582], [1.633, 0.564, 22.379], [1.307, 6.381, 15.572], [4.856, 7.654, 14.343], [6.454, 7.21, 15.432], [2.9, 5.741, 19.702], [0.519, 9.314, 22.098], [8.294, 5.816, 21.91], [1.832, 0.512, 20.243], [9.669, 4.969, 18.22], [7.011, 4.416, 20.217], [1.628, 7.563, 22.375], [8.457, 5.96, 19.654], [2.73, 2.377, 19.909], [0.453, 0.552, 14.065], [3.002, 0.569, 23.854], [3.663, 9.716, 16.284], [0.195, 7.558, 23.909], [8.736, 8.97, 19.768], [5.438, 7.564, 23.912], [9.847, 10.36, 18.869], [4.476, 4.24, 17.024], [8.256, 0.564, 23.872], [10.338, 6.486, 17.135], [4.293, 2.314, 23.484], [7.046, 5.443, 17.893], [3.041, 5.81, 21.892], [2.222, 2.062, 18.005], [1.63, 4.062, 22.376], [3.047, 9.325, 21.894], [7.582, 1.783, 15.65], [5.773, 9.317, 22.102], [3.087, 5.718, 16.198], [1.699, 4.083, 20.266], [2.999, 4.065, 23.85], [9.55, 2.31, 23.493], [0.513, 5.811, 22.093], [4.734, 6.118, 18.914], [8.253, 7.565, 23.867], [6.884, 4.065, 22.393], [0.195, 4.061, 23.911], [4.106, 7.654, 16.468], [3.046, 2.312, 21.893], [7.092, 9.928, 17.466], [2.999, 7.566, 23.844], [2.424, 9.765, 17.917], [0.854, 9.129, 14.468], [2.353, 3.644, 15.55], [9.548, 5.81, 23.492], [7.128, 7.559, 20.019], [8.252, 4.063, 23.867], [8.302, 9.322, 21.911], [3.57, 2.474, 16.667], [0.2, 0.561, 23.914], [4.903, 9.256, 18.636], [6.888, 0.565, 22.396], [4.148, 3.828, 19.738], [5.772, 2.314, 22.103], [6.883, 7.565, 22.394], [10.264, 3.406, 14.386], [5.897, 0.584, 18.77], [7.059, 10.498, 15.653], [5.768, 4.33, 18.764], [1.185, 2.165, 14.582], [9.02, 3.439, 16.247], [6.186, 7.511, 17.72], [10.283, 7.662, 13.775], [2.227, 2.582, 13.002], [0.383, 9.245, 16.363], [9.78, 7.408, 20.282], [8.254, 9.469, 14.767], [0.349, 5.477, 13.734], [8.161, 7.259, 14.067], [8.77, 7.567, 17.988], [6.236, 2.463, 18.397], [9.25, 5.695, 15.614], [2.857, 8.862, 14.554], [8.917, 5.541, 12.508], [4.338, 0.917, 19.798], [0.057, 1.894, 16.448], [4.838, 0.864, 16.9], [1.888, 5.925, 17.975], [1.767, 5.175, 12.188], [7.113, 0.179, 20.103]]}, "structure_after_r2SCAN": {"cell_angstrom": [10.5, 10.5, 29.0], "elements": "O O O Si O Si O Si O O O Si Si O Si O Si O O Si O O O Si Si O O O Si Si O Si O Si O Si O Si O Si O O Si O Si O O O O Si O O O O O O O O O O Si O Si O Si O O O O O Si O Hf Hf O Hf O O O O O O Hf O Hf Hf O Hf O Hf O O O O O Hf Hf Hf O O Hf O Hf O O O O Hf Hf O O O Hf O O O Hf O O Hf O O O Hf O O O O O O Hf O Hf O O O Hf O O Hf O O Hf O Ta Ta Ta Ta Gd Gd O O O O O Gd Gd O O O O O O O O O O O", "tags": "111010011010001111101001000000111001010101100100101101010011110010001110222112122122121111221112111212121121212122121122212221212111212212121221111111111111111111111111", "positions_angstrom": [[2.58, 5.636, 9.698], [4.206, 1.516, 11.781], [4.55, 0.155, 9.604], [3.048, 6.274, 8.316], [5.514, 5.59, 9.574], [3.704, 4.766, 5.851], [3.866, 1.414, 7.361], [4.596, 0.092, 11.207], [0.637, 9.52, 11.984], [5.513, 8.206, 5.236], [6.559, 5.167, 11.895], [8.765, 9.824, 6.169], [5.03, 0.634, 8.178], [2.208, 0.648, 5.412], [2.045, 9.133, 11.183], [6.094, 10.081, 11.589], [5.627, 7.069, 8.883], [8.446, 8.605, 11.544], [8.412, 1.639, 9.701], [8.962, 6.721, 6.36], [4.174, 6.468, 11.636], [8.94, 5.704, 7.64], [10.147, 10.12, 5.324], [2.599, 6.144, 11.226], [7.987, 1.631, 8.156], [7.657, 6.452, 5.39], [0.04, 3.918, 8.797], [5.44, 9.821, 7.287], [5.764, 9.775, 5.68], [8.961, 4.293, 8.436], [3.491, 9.527, 11.79], [6.786, 8.613, 11.426], [0.681, 1.461, 8.791], [3.611, 1.467, 5.761], [2.461, 5.691, 5.248], [5.154, 5.246, 11.134], [8.666, 0.412, 7.359], [8.914, 1.96, 11.198], [1.766, 6.825, 7.495], [0.762, 10.367, 8.883], [6.324, 6.992, 7.434], [8.265, 4.573, 9.899], [3.177, 2.79, 11.67], [6.371, 1.542, 8.228], [6.106, 6.777, 5.828], [9.009, 0.539, 11.934], [8.414, 3.063, 7.506], [5.112, 5.533, 5.425], [2.008, 9.881, 9.778], [1.471, 6.856, 5.886], [6.38, 8.033, 9.956], [9.961, 9.765, 9.691], [4.819, 0.511, 5.084], [4.1, 5.79, 14.382], [8.879, 8.308, 6.765], [4.302, 3.932, 11.423], [3.632, 4.993, 7.472], [3.628, 3.132, 5.438], [1.858, 7.565, 11.196], [10.388, 2.612, 11.076], [9.638, 9.702, 11.288], [6.351, 7.758, 12.721], [1.202, 9.896, 5.831], [1.726, 8.403, 5.351], [8.039, 4.597, 11.536], [1.096, 9.805, 7.435], [4.09, 7.516, 8.514], [7.354, 10.024, 5.352], [7.993, 3.017, 11.978], [2.288, 2.826, 10.293], [0.775, 2.79, 9.722], [10.402, 6.494, 5.618], [4.669, 9.164, 23.385], [9.926, 9.159, 23.398], [5.816, 0.411, 23.819], [3.494, 9.332, 19.689], [2.712, 7.502, 20.09], [0.89, 2.159, 22.001], [2.719, 0.819, 15.537], [6.141, 5.663, 22.0], [5.812, 3.914, 23.815], [5.484, 9.6, 14.868], [4.665, 5.66, 23.385], [8.672, 2.159, 21.814], [0.983, 0.266, 17.566], [2.007, 0.411, 22.283], [1.503, 6.221, 15.565], [4.952, 7.505, 14.279], [6.578, 7.066, 15.336], [3.238, 5.588, 19.633], [0.893, 9.161, 22.002], [8.667, 5.663, 21.814], [2.163, 0.375, 20.164], [9.947, 4.836, 18.178], [7.326, 4.265, 20.121], [2.002, 7.41, 22.279], [8.763, 5.81, 19.611], [3.075, 2.224, 19.829], [0.563, 0.505, 14.016], [3.376, 0.416, 23.758], [3.808, 9.593, 16.147], [0.569, 7.405, 23.813], [9.068, 8.805, 19.705], [5.812, 7.411, 23.816], [10.164, 10.191, 18.82], [4.715, 4.059, 16.925], [8.63, 0.411, 23.776], [10.575, 6.35, 17.096], [4.666, 2.16, 23.387], [7.36, 5.23, 17.743], [3.415, 5.657, 21.796], [2.528, 1.927, 17.936], [2.003, 3.909, 22.28], [3.421, 9.172, 21.798], [7.664, 1.716, 15.499], [6.147, 9.164, 22.006], [3.29, 5.566, 16.17], [2.059, 3.937, 20.188], [3.372, 3.912, 23.754], [9.924, 2.157, 23.397], [0.887, 5.658, 21.997], [5.034, 5.948, 18.772], [8.627, 7.412, 23.771], [7.257, 3.912, 22.296], [0.569, 3.908, 23.815], [4.25, 7.543, 16.366], [3.419, 2.159, 21.797], [7.324, 9.818, 17.291], [3.373, 7.413, 23.748], [2.7, 9.637, 17.855], [0.989, 9.092, 14.383], [2.514, 3.527, 15.544], [9.921, 5.657, 23.396], [7.468, 7.393, 19.985], [8.626, 3.91, 23.77], [8.676, 9.169, 21.815], [3.808, 2.327, 16.537], [0.573, 0.408, 23.818], [5.219, 9.082, 18.62], [7.261, 0.412, 22.3], [4.487, 3.67, 19.664], [6.146, 2.161, 22.007], [7.256, 7.412, 22.297], [10.322, 3.311, 14.414], [6.204, 0.4, 18.668], [7.152, 10.431, 15.498], [6.084, 4.145, 18.655], [1.266, 2.101, 14.621], [9.081, 3.381, 16.299], [6.468, 7.355, 17.612], [10.446, 7.58, 13.776], [2.276, 2.587, 13.01], [0.645, 9.239, 16.287], [10.122, 7.232, 20.161], [8.363, 9.422, 14.593], [0.484, 5.367, 13.747], [8.286, 7.188, 13.973], [9.016, 7.442, 17.922], [6.573, 2.29, 18.26], [9.419, 5.617, 15.614], [2.97, 8.736, 14.446], [9.017, 5.477, 12.46], [4.648, 0.774, 19.698], [0.246, 1.815, 16.466], [5.046, 0.698, 16.795], [2.17, 5.782, 17.947], [1.86, 5.111, 12.135], [7.441, 0.011, 19.993]]}, "run_times": ["melt and quench of 2 cells with the learned potential PET-MAD, 64 runs (168 atoms): 2,312 to 5,656 s each on 4 vCPUs (AMD EPYC, Intel Xeon).", "r²SCAN relaxation in VASP, 128 runs (168 atoms): 1,260 to 5,704 s each on 16 vCPUs (AMD EPYC, Intel Xeon).", "HSE06 single point in VASP, 4 runs (168 atoms): 2,047 to 4,325 s each on 16 vCPUs (AMD EPYC)."]}